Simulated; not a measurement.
{"reaction": "HfCl4(C2H4) → HfCl4 + C2H4", "what": "Loss of C2H4 from tetrachloro(ethylene)hafnium as a neutral molecule, in the gas", "ligands": {"C2H4": "ethylene"}, "about": "Each species is calculated as one uncharged molecule in vacuum, in its lowest form found, whatever its form in a real solid, liquid or vapour. Molecules are chosen to fill series, and some have never been made.", "series": ["Loss of C2H4 from MCl4(C2H4) as a neutral molecule, in the gas", "Loss of L from HfCl4L as a neutral molecule, in the gas", "Loss of C2H4 from Hf(C2H4)Z4 as a neutral molecule, in the gas"], "method": {"program": "The DFT code, in Gaussian basis sets, with all electrons and scalar relativity (X2C).", "structures": "Shapes, conformers and spins were searched with the learned potential OrbMol-v2. The lowest few of each spin were then relaxed in PBE0-D3(BJ), which also gave the harmonic vibrations. That used x2c-TZVPPall on C and H, and the energies' basis on other atoms.", "energies": "Single points on those structures, each with a search for lower electronic states, in x2c-TZVPPall (quadruple zeta from K on) with added diffuse functions, and with no counterpoise correction. Open shells are unrestricted, and so is a singlet where that lowers it. Each species has the spin that is lowest in ωB97M-V, which is the main method. ωB97M(2) is a double hybrid.", "CCSD(T)": "On restricted Hartree–Fock orbitals, in x2c-TZVPPall, plus MP2's change on going to x2c-QZVPPall with added diffuse functions. Hf to Hg instead have cc-pwCVTZ-PP and cc-pwCVQZ-PP, with core potentials. The valence is correlated, with any shells just under it, and the rest is frozen. It isn't extrapolated to a complete basis.", "thermal_terms": "An ideal gas at 1 bar, of rigid rotors with PBE0-D3(BJ)'s unscaled harmonic vibrations. The entropy of modes under about 100 cm⁻¹ is damped by Grimme's formula. Only one conformer counts, so entropies and free energies of floppy molecules are rough. All the methods share these terms, and the spin–orbit shift.", "charges_and_bond_orders": "Intrinsic charges and spin populations come from the DFT code's own form of intrinsic atomic orbitals, and bond orders are Wiberg–Mayer indices in similar orbitals.", "spin_orbit_coupling": "Its shift is that of self-consistent two-component PBE0, in a triple-zeta basis with spin–orbit core potentials on heavy atoms. A light degenerate radical has its first-order lowering instead, and a free F, Cl or Br atom has its hydride's shift plus that lowering (an atom's from the DFT code's built-in PBE atom)."}, "check_against_measurements": "This reaction counts as unchecked, as the check had too few cases like it. On 25 measured binding enthalpies of neutral ligands (mostly CO on transition metals, and amines and ethers on group 13), ωB97M-V is off by a mean of 13 kJ/mol (12%), and misses the marks that were set beforehand.", "check_of_the_search": "Of 139 random reactions that were searched again, with 2.5 times the effort and other random starts, 0 of 263 species and 2 of 32 saddles came out over 4 kJ/mol lower. The largest fall in a barrier was 41 kJ/mol (13%). The reaction enthalpies moved by a mean of 0.1 kJ/mol (0.04%). That leaves out 1 whose repeat hadn't ended.", "products_less_reactants": {"enthalpy_at_298_K_kJ_per_mol": {"ωB97M-V": 19.0, "PBE0-D3(BJ)": 18.6, "r²SCAN-D4": 15.3, "ωB97M(2)": 18.4, "CCSD(T)": 14.9}, "agreement": "The 5 values agree on its sign. They span 4 kJ/mol, or 22% of ωB97M-V's.", "its_parts_kJ_per_mol": {"ωB97M-V electronic energy": 25.4, "spin–orbit shift": -0.1, "PBE0-D3(BJ) zero-point energy": -6.0, "heating to 298 K": -0.3}, "PBE0-D3(BJ)_entropy_at_298_K_J_per_mol_K": 125, "ωB97M-V_Gibbs_energy_at_1_bar_kJ_per_mol": {"298 K": -18, "500 K": -45, "700 K": -71}, "D3(BJ)_dispersion's_part_of_PBE0's_value_kJ_per_mol": 15.6}, "the_broken_bond_in_PBE0-D3(BJ)": {"ligand": "C2H4", "binds": "by 2 of its 2 possible donor atoms", "distances_Å": {"Hf–C": [3.095, 3.097]}, "sum_of_those_bonds'_orders": 0.17, "ligand's_intrinsic_charge_e": 0.07, "ligand's_Bader_charge_e": 0.04, "electronic_energy_to_part_the_unrelaxed_fragments_kJ_per_mol": 46, "their_relaxation_afterwards_kJ_per_mol": {"the rest": -20, "the ligand": 0}}, "ceilings_on_the_rate": {"method": "A rough ceiling, as no path was searched: the equilibrium constant, times the rate at which the two products would rejoin if every collision of hard spheres 5 Å across did so, and at most kT/h. A barrier to rejoining, a change of spin or the need to line up makes the real rate lower, perhaps by powers of ten. It's the forward rate alone, in the high-pressure limit, so a small molecule at a reactor's pressure can be far slower, and a surface far faster. The rates aren't checked against measurements, and an error of 10 kJ/mol changes one 8-fold at 300 °C. The methods share their entropies, whose error can be tenfold too, and isn't in the spread.", "200 °C": "In every method it's at the cap that kT/h sets, 10^13.0 per s, so the energies don't limit it.", "300 °C": "In every method it's at the cap that kT/h sets, 10^13.1 per s, so the energies don't limit it.", "400 °C": "In every method it's at the cap that kT/h sets, 10^13.1 per s, so the energies don't limit it."}, "species": [{"species": "HfCl4(C2H4)", "name": "tetrachloro(ethylene)hafnium", "formula": "C2H4Cl4Hf", "spin": "singlet", "starts_relaxed": {"by the learned potential": 40, "by DFT, until clearly higher": 3}, "in_PBE0-D3(BJ)": {"bonds_to_the_centre": [{"ligand": "Cl", "count": 3, "distances_Å": {"Hf–Cl": 2.323}, "bond_order": 1.02, "relaxed_force_constant_N_per_m": 234, "ligand's_intrinsic_charge_e": -0.33}, {"ligand": "Cl", "count": 1, "distances_Å": {"Hf–Cl": 2.305}, "bond_order": 1.12, "relaxed_force_constant_N_per_m": 254, "ligand's_intrinsic_charge_e": -0.28}, {"ligand": "C2H4", "count": 1, "binds": "by 2 of its 2 possible donor atoms", "distances_Å": {"Hf–C": [3.095, 3.097]}, "sum_of_those_bonds'_orders": 0.17, "ligand's_intrinsic_charge_e": 0.07}], "angles_degrees": {"C2H4–Hf–Cl": [77, 82, 176], "Cl–Hf–Cl": [100, 116, 118]}, "centre's_charge_e": {"intrinsic": 1.22, "Bader": 2.43}, "dipole_moment_D": 2.9, "highest_filled_level_eV": -8.71, "orbital_gap_eV": 6.54, "zero_point_energy_kJ_per_mol": 152.6, "entropy_at_298_K_J_per_mol_K": 462, "strongest_harmonic_infrared_bands_[cm⁻¹,km/mol]": [[363, 24], [382, 235], [1025, 136], [1377, 3], [1467, 13]], "atoms_Å": "Hf 0.000 0.000 0.000; Cl 1.997 -1.063 -0.527; Cl -0.561 0.859 -2.064; Cl -1.819 -1.396 0.372; Cl 0.117 1.979 1.224; C 1.379 -0.892 2.624; C 0.088 -0.998 2.931; H 1.890 0.064 2.641; H 1.976 -1.762 2.378; H -0.412 -1.958 2.946; H -0.502 -0.133 3.210"}}, {"species": "HfCl4", "name": "hafnium tetrachloride", "formula": "Cl4Hf", "spin": "singlet", "starts_relaxed": {"by the learned potential": 16, "by DFT, until clearly higher": 3}, "in_PBE0-D3(BJ)": {"bonds_to_the_centre": [{"ligand": "Cl", "count": 4, "distances_Å": {"Hf–Cl": 2.302}, "bond_order": 1.08, "relaxed_force_constant_N_per_m": 263, "ligand's_intrinsic_charge_e": -0.31}], "angles_degrees": {"Cl–Hf–Cl": [109, 110]}, "centre's_charge_e": {"intrinsic": 1.23, "Bader": 2.42}, "dipole_moment_D": 0.0, "highest_filled_level_eV": -9.7, "orbital_gap_eV": 7.6, "zero_point_energy_kJ_per_mol": 12.5, "entropy_at_298_K_J_per_mol_K": 368, "strongest_harmonic_infrared_bands_[cm⁻¹,km/mol]": [[103, 8], [397, 250]], "atoms_Å": "Hf 0.000 0.000 0.000; Cl 0.549 -2.233 0.125; Cl 0.094 0.694 -2.193; Cl 1.488 1.227 1.257; Cl -2.131 0.312 0.813"}}, {"species": "C2H4", "name": "ethylene", "formula": "C2H4", "smiles": "C=C", "spin": "singlet"}], "run_times": ["search over shapes, conformers and spins, with the learned potential OrbMol-v2, 3 runs (5 to 11 atoms): 14 to 72 s each on 4 vCPUs (AMD EPYC).", "PBE0-D3(BJ) relaxations and vibrations, in the DFT code (11 atoms): 420 s on 8 vCPUs (AMD EPYC).", "single points in four functionals, with PBE0's charges and bond orders, in the DFT code (11 atoms): 126 s on 8 vCPUs (AMD EPYC).", "PBE0-D3(BJ) relaxations and vibrations, in the DFT code, 2 runs (5 to 6 atoms): 10 to 268 s each on 4 vCPUs (AMD EPYC).", "single points in four functionals, with PBE0's charges and bond orders, in the DFT code, 2 runs (5 to 6 atoms): 17 to 47 s each on 4 vCPUs (AMD EPYC).", "PBE0 single points without and with spin–orbit coupling, in the DFT code, 3 runs (5 to 11 atoms): 3 to 27 s each on 4 vCPUs (AMD EPYC).", "CCSD(T) in a triple-zeta basis, and MP2 in a quadruple-zeta one, in the DFT code, 2 runs (5 to 11 atoms): 23 to 216 s each on 16 vCPUs (AMD EPYC).", "CCSD(T) in a triple-zeta basis, and MP2 in a quadruple-zeta one, in the DFT code (6 atoms): 5 s on 4 vCPUs (AMD EPYC).", "PBE0-D3(BJ) single points of the two unrelaxed fragments, in the DFT code (5 atoms): 13 s on 4 vCPUs (AMD EPYC)."]}